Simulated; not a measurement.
{"formula": "LaI3", "space_group": "Cmcm", "property": "large polarons", "method": {"name": "r²SCAN+rVV10, by Fröhlich's model and Feynman's solution of it, from the band masses, the Born charges and the vibrations at Γ, with the response to a field in r²SCAN", "program": "dft", "known_error": "In our tests on six simple semiconductors and halides, the electrons' coupling lay within 20% of the value that follows from measurements in five (listed by Devreese, arXiv:cond-mat/0004497) and was half of it in CuCl (whose measured phonon we took from memory), and holes, edges of d or f bands and compounds of Pb, Bi or Po weren't tested."}, "notes": ["Spin–orbit coupling is left out. Where an edge is made of the levels of I, other than s levels, it can change that carrier's mass severalfold, and the other values change with the mass.", "Masses are in electron masses, at the polar phonons' energy from each band edge, and α is the Fröhlich coupling. The model leaves out short-range forces, which can trap a carrier whatever its α.", "Here k is in the reciprocal vectors of the cell that is given.", "The remaining notes are on the crystal's structure and ground state.", "The gap of a halide in r²SCAN+rVV10 is typically 25 to 35% too narrow, by our tests.", "With spin–orbit coupling a gap in r²SCAN+rVV10 is usually too narrow, so it needn't be nearer the real one than the gap without."], "structure": {"cell": {"a": 4.43, "b": 14.004, "c": 10.072}, "sites": [["La", "4c", 0, 0.243, 0.25], ["I", "4c", 0, 0.5789, 0.25], ["I", "8f", 0, 0.144, 0.5645]], "relaxed_in": "r²SCAN+rVV10", "starting_structure": "a calculated one from the Materials Project"}, "values": {"electron_frohlich_coupling": 2.84, "electron_polaron_binding_meV": 52, "electron_polaron_mass_m_e": 2.6, "hole_frohlich_coupling": 2.05, "hole_polaron_binding_meV": 38, "hole_polaron_mass_m_e": 1.1, "mean_longitudinal_polar_phonon_meV": 18}, "ground_state": {"method": "r²SCAN+rVV10", "program": "dft", "energy_above_hull_meV_per_atom": 0, "magnetic_order": "none"}, "notes_on_the_results": {"notes": ["ε∞ is 5.05 and ε₀ is 9.16, and 1/ε∞ − 1/ε₀, as a mean over directions, is 0.0850. The longitudinal polar modes that screen most lie between 15 and 20 meV.", "Electrons, at the zone-boundary point k = (0, 1, 0): the conductivity mass is 1.4, and α uses ⟨√m⟩² = 1.4. Summed over the polar modes, α is 2.84, and with a mean phonon of 18 meV the length √(ħ/2mω) is 12.2 Å. The polaron is bound by 52.0 meV, and its mass is 2.6.", "Holes, at Γ: the conductivity mass is 0.60, and α uses ⟨√m⟩² = 0.78. Summed over the polar modes, α is 2.05, and with a mean phonon of 18 meV the length √(ħ/2mω) is 16.5 Å. The polaron is bound by 37.7 meV, and its mass is 1.1. With the band's anisotropy, the coupling is taken to add to the polaron's mass as α = 2.86 would in a round band. By direction and band, the masses run from about 0.25 to 1.8 or more, so one mass stands for them only roughly."]}, "run_times": {"this_property": ["r²SCAN+rVV10 finite-difference Γ-point phonons with their ground state (8 atoms, 48 k-points): 32 s on 16 vCPUs (AMD EPYC).", "r²SCAN DFPT permittivity and Born charges with their ground state (8 atoms, 48 k-points, further k-points of its own for the field's response): 17 s on 16 vCPUs (AMD EPYC).", "r²SCAN+rVV10 single point with band energies, 2 runs (8 atoms, 45 k-points, bands at 56 k-points): 8 to 9 s each on 16 vCPUs (AMD EPYC).", "Together these used 18 vCPU-minutes."]}}